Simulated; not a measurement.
{"formula": "K2NaMnBr5", "space_group": "Cmc2_1", "property": "refractive index and optical absorption", "method": {"name": "r²SCAN+U+rVV10 by independent particles, moved to HSE06's gap, without excitons, local fields, phonons or spin–orbit coupling", "program": "dft", "known_error": "We have no test on magnets, and in our tests on 54 other crystals with direct gaps over 1.2 eV, it missed the refractive index measured below the gap by 3% on average."}, "notes": ["In a magnet one shift for all transitions is crude, and those within an ion's own shell, which colour many such crystals, are missing.", "The onsets share the error of HSE06's gap. We have no test on such salts of divalent manganese, and in our tests on ten ionic halides without moments, to which it gave 4 to 6 eV, HSE06 was 1.1 to 2.6 eV narrower than the measured band gap.", "The remaining notes are on the crystal's structure and ground state.", "In our tests on five chlorides and bromides, the gap in r²SCAN with a U was up to 1.5 eV too narrow.", "r²SCAN+U+rVV10 can choose the wrong magnetic order, or give one to a crystal that really has none."], "caution": "The crystal's structure or ground state is in some doubt; see the notes after the results.", "values": {"refractive_index_at_long_wavelengths": 1.74, "electronic_permittivity": 3.04, "refractive_index_at_589_nm": 1.78, "refractive_index_at_589_nm_by_polarisation": {"along a": 1.76, "along b": 1.79, "along c": 1.78}, "birefringence_at_long_wavelengths": 0.02, "birefringence_at_589_nm": 0.023, "abbe_number": 33, "onset_of_direct_absorption_at_1_per_μm_eV": 4.99, "onset_above_band_gap_eV": 0.22, "onset_of_direct_absorption_at_10_per_μm_eV": 5.39, "direct_absorption_at_589_nm_per_μm": 0, "efficiency_of_an_ideal_solar_cell_0.5_μm_thick_by_direct_absorption_percent": 0.0}, "structure": {"cell": {"a": 4.324, "b": 18.082, "c": 13.677}, "sites": [["K", "4a", 0, 0.1103, 0], ["K", "4a", 0, 0.151, 0.3781], ["Na", "4a", 0, 0.2127, 0.6686], ["Mn", "4a", 0, 0.4734, 0.2458], ["Br", "4a", 0, 0.0474, 0.6454], ["Br", "4a", 0, 0.2828, 0.0295], ["Br", "4a", 0, 0.3306, 0.3109], ["Br", "4a", 0, 0.3785, 0.6906], ["Br", "4a", 0, 0.5147, 0.4217]], "relaxed_in": "r²SCAN+U+rVV10 (U = 1.7 eV on Mn)", "starting_structure": "a calculated one from the Alexandria database"}, "ground_state": {"method": "r²SCAN+U+rVV10", "program": "dft", "energy_above_hull_meV_per_atom": 29, "magnetic_order": "antiferromagnetic"}, "notes_on_the_results": {"notes": ["Every transition is moved up by 0.68 eV, which makes the least direct gap 4.80 eV, as in HSE06. The band gap in HSE06 is 4.77 eV, and without phonons nothing is absorbed between the two.", "The transition across r²SCAN+U+rVV10's least direct gap is forbidden or nearly so: its Kane energy 2|p|²/m is under 0.01 eV. The first transition at that point whose mean Kane energy is 1 eV or more lies 0.24 eV higher.", "The polarisations' onsets lie close together: their spread, from where one reaches 1 per μm to where all do, is 0.06 eV.", "Up to 12 eV, the mean ε₂, smoothed by 0.1 eV, has a peak of 4.4 at 8.9 eV.", "The remaining notes are on the crystal's structure and ground state.", "The crystal's relaxation moved far from the starting structure."]}, "run_times": {"this_property": ["HSE06 single point with band energies (36 atoms, 6 k-points, bands at 6 k-points, spin-polarised): 2.3 min on 32 vCPUs (Intel Xeon).", "r²SCAN+U+rVV10 single point with independent-particle optics (36 atoms, 40 k-points, 361 bands, k·p interpolation between the k-points, spin-polarised): 9.0 min on 16 vCPUs (Intel Xeon).", "r²SCAN+U+rVV10 single point with independent-particle optics (36 atoms, 40 k-points, 1 k-point for the optics, 110 empty bands, spin-polarised): 3.2 min on 16 vCPUs (Intel Xeon).", "Together these used 4.5 vCPU-hours."]}}